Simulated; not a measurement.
{"formula": "LaGa", "space_group": "P2_12_12_1", "property": "orbital make-up of the electronic states", "method": {"name": "r²SCAN, with Löwdin's projections of the states", "program": "our DFT code", "known_error": "In our tests on 61 crystals, our DFT code and VASP agreed within 0.05 eV on a centre and 1 point on a share nine times in ten, but another choice of orbitals often changes a share by 10 to 60% of itself, and typically moves a centre by 0.1 eV, or by 0.3 for an early metal's d and 0.7 for a metal's p."}, "notes": ["Our DFT code projects the states on free atoms' orbitals, made orthogonal by Löwdin's method, and our own script averages over energy, so counts and shares are approximate.", "A shell's centre is the mean energy of the middle 80% of its filled states, over all its element's atoms, and its marks are the means around their 10% and 90% points. Its count includes its share of the bonds, so a formally empty shell has one too.", "Energies are from the Fermi level, and states are counted down to −12 eV, or −17 for La 5d, Ga 4s and Ga 4p. A shell may have gaps between its marks, so its centre is a mean and needn't be a level. Weight in a distant band can pull a mark far out, and the centre too.", "Densities of states are of both spins, and are converged to about 5%, except beside narrow peaks and in dips. Those at the Fermi level are averaged over about 0.1 eV, so beside a steep edge they take in its tail.", "The rest of the states lies in shells that aren't named, such as most elements' outer s, or in no orbital, as between the atoms. Most metals' empty p shells aren't projected on, so their neighbours' counts and shares take in part of that weight.", "The d shell of La is wide enough to take in part of the neighbours' states, so its weight in the filled states and at the Fermi level can be too high.", "The f shell of La is empty in the free atom, so its count is mixed in from other states, and its weight in the filled states and at the Fermi level depends much on the projection."], "values": {"filled_shells": {"La 5d": {"electrons_per_atom": 2.1, "centre_eV": -1.74, "lower_mark_eV": -5.7, "upper_mark_eV": -0.4}, "La 4f": {"electrons_per_atom": 0.1, "centre_eV": -1.11, "lower_mark_eV": -3.7, "upper_mark_eV": -0.3}, "Ga 4s": {"electrons_per_atom": 1.1, "centre_eV": -6.15, "lower_mark_eV": -7.9, "upper_mark_eV": -3.7}, "Ga 4p": {"electrons_per_atom": 2.1, "centre_eV": -1.9, "lower_mark_eV": -5.6, "upper_mark_eV": -0.6}}, "states_at_the_fermi_level_per_eV_per_atom": 0.62, "mean_states_per_eV_per_atom_in_ranges_from_the_fermi_level": {"−1.5 to 0 eV": 0.76, "−0.3 to 0 eV": 0.47, "0 to 0.3 eV": 0.96, "0 to 1.5 eV": 1.0}, "shares_at_the_fermi_level_percent": {"La 5d": 66, "Ga 4p": 20, "La 4f": 6, "Ga 4s": 2, "the rest": 6}, "states_at_the_fermi_level_per_eV_per_atom_of_its_element": {"La 5d": 0.81, "La 4f": 0.075, "Ga 4s": 0.022, "Ga 4p": 0.25}}, "structure": {"cell": {"a": 5.972, "b": 6.192, "c": 11.55}, "sites": [["La", "4a", 0.1169, 0.0656, 0.481], ["La", "4a", 0.1473, 0.6876, 0.6796], ["Ga", "4a", 0.1308, 0.5632, 0.3973], ["Ga", "4a", 0.1658, 0.8218, 0.219]], "relaxed_in": "r²SCAN", "starting_structure": "a calculated one from the Alexandria database"}, "ground_state": {"method": "r²SCAN", "program": "our DFT code", "energy_above_hull_meV_per_atom": 43, "magnetic_order": "none"}, "notes_on_the_results": {"notes": ["Within 1.5 eV of the Fermi level the density of states, per eV and atom and averaged over about 0.1 eV, is highest (1.74) at the upper end of that range. Within 1.5 eV of the Fermi level it is lowest (0.45) at −0.15 eV.", "The remaining notes are on the crystal's structure and ground state.", "The crystal lies 43 meV per atom above another structure of this formula, one from the Materials Project in space group Cmcm."]}, "run_times": {"this_property": ["Our DFT code, r²SCAN single point with density of states (16 atoms, 108 k-points, 726-point k-mesh for the density of states): 3.8 min on 16 vCPUs (Intel Xeon)."]}}